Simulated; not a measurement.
{"series": "A free film of HfO2, 6 layers of cations thick, with 4 in each, at its crystal's own lattice, with 2 × (H2O taken up) on each face of the cell, doped with 1 × (1 Si for Hf) in the cell", "what_changes": "the phase and its face", "about": "These values are gathered from the members' own records, and the series may have further members that aren't given here. A pair of members is compared in the methods that have both. The methods disagree on it if two put it in opposite orders, each by more than any stated margin, and it's otherwise too close to tell if one is within that margin. Signs are counted likewise. A percentage is null where the mean size is within the margin. Agreement between methods doesn't show that they're right.", "quantities": [{"quantity": "the segregation energy from the middle to the second layer, in eV for each atom of the first-named dopant", "methods_and_checks": ["Single points, in VASP unless another code is named, on r²SCAN+rVV10 structures that the learned potential PET-MAD searched, at 0 K with static nuclei. One-shot HSE06 is HSE06's energy and levels on r²SCAN+rVV10's orbitals, without self-consistency. Each member is in the lowest form that was found to keep its phase and its dopants' depth, and their sites in those needn't be alike. r²SCAN+rVV10's segregation energies, against 4 estimated from annealed surfaces (Y in ZrO2 and Al2O3, Ca in MgO and Mg in Al2O3): 143% off on average (our mark is 50%), and 3 are too large in size; 4 of 4 have the right sign. This missed our marks. Their trends across dopants, and the solution energies, are unchecked. A search with twice the effort, from another seed, found a lower form, by over 0.05 eV a cell, in 3 of 35 of the dopants' depths that keep their phase. The largest gain was 1.05 eV a cell, or 70% of their mean solution energy."], "members": [{"member": "monoclinic (P2₁/c), (-111)", "note": "Its record lists doubts.", "r²SCAN+rVV10": -0.281, "r²SCAN": -0.331, "PBEsol": -0.106, "LDA": -0.142, "one-shot HSE06": -0.375}, {"member": "tetragonal (P4₂/nmc), (101)", "note": "The film leaves its phase with the dopants in the top layer, so no value here counts from that. The undoped film may have such a lower form too, whether or not its own record has found one, so this doesn't show that the dopants cause it.", "r²SCAN+rVV10": -0.427, "r²SCAN": -0.511, "PBEsol": -0.335, "LDA": -0.175, "one-shot HSE06": -0.548}], "agreement": {"margin": 0.03, "all methods": {"on_each_member's_sign": {"agree": 2, "disagree": 0}, "on_each_pair's_order": {"agree": 1, "disagree": 0}}, "r²SCAN against r²SCAN+rVV10": {"on_each_member's_sign": {"agree": 2, "disagree": 0}, "on_each_pair's_order": {"agree": 1, "disagree": 0}, "mean_difference": -0.067, "mean_absolute_difference_as_percent_of_the_mean_size": 18.9, "mean_absolute_difference_in_changes_between_members_as_percent_of_their_mean_size": 23.3}, "PBEsol against r²SCAN+rVV10": {"on_each_member's_sign": {"agree": 2, "disagree": 0}, "on_each_pair's_order": {"agree": 1, "disagree": 0}, "mean_difference": 0.134, "mean_absolute_difference_as_percent_of_the_mean_size": 37.7, "mean_absolute_difference_in_changes_between_members_as_percent_of_their_mean_size": 56.8}, "LDA against r²SCAN+rVV10": {"on_each_member's_sign": {"agree": 2, "disagree": 0}, "on_each_pair's_order": {"agree": 1, "disagree": 0}, "mean_difference": 0.196, "mean_absolute_difference_as_percent_of_the_mean_size": 55.2, "mean_absolute_difference_in_changes_between_members_as_percent_of_their_mean_size": 77.4}, "one-shot HSE06 against r²SCAN+rVV10": {"on_each_member's_sign": {"agree": 2, "disagree": 0}, "on_each_pair's_order": {"agree": 1, "disagree": 0}, "mean_difference": -0.108, "mean_absolute_difference_as_percent_of_the_mean_size": 30.4, "mean_absolute_difference_in_changes_between_members_as_percent_of_their_mean_size": 18.5}}}, {"quantity": "the solution energy in the middle, against the dopants' and the host's own compounds, in eV for each atom of the first-named dopant", "methods_and_checks": ["Single points, in VASP unless another code is named, on r²SCAN+rVV10 structures that the learned potential PET-MAD searched, at 0 K with static nuclei. One-shot HSE06 is HSE06's energy and levels on r²SCAN+rVV10's orbitals, without self-consistency. Each member is in the lowest form that was found to keep its phase and its dopants' depth, and their sites in those needn't be alike. r²SCAN+rVV10's segregation energies, against 4 estimated from annealed surfaces (Y in ZrO2 and Al2O3, Ca in MgO and Mg in Al2O3): 143% off on average (our mark is 50%), and 3 are too large in size; 4 of 4 have the right sign. This missed our marks. Their trends across dopants, and the solution energies, are unchecked. A search with twice the effort, from another seed, found a lower form, by over 0.05 eV a cell, in 3 of 35 of the dopants' depths that keep their phase. The largest gain was 1.05 eV a cell, or 70% of their mean solution energy."], "members": [{"member": "monoclinic (P2₁/c), (-111)", "note": "Its record lists doubts.", "r²SCAN+rVV10": 2.135, "r²SCAN": 2.26, "PBEsol": 1.884, "LDA": 1.759, "one-shot HSE06": 2.365}, {"member": "tetragonal (P4₂/nmc), (101)", "note": "The film leaves its phase with the dopants in the top layer, so no value here counts from that. The undoped film may have such a lower form too, whether or not its own record has found one, so this doesn't show that the dopants cause it.", "r²SCAN+rVV10": 0.844, "r²SCAN": 0.985, "PBEsol": 0.768, "LDA": 0.594, "one-shot HSE06": 1.144}], "agreement": {"margin": 0.03, "all methods": {"on_each_member's_sign": {"agree": 2, "disagree": 0}, "on_each_pair's_order": {"agree": 1, "disagree": 0}}, "r²SCAN against r²SCAN+rVV10": {"on_each_member's_sign": {"agree": 2, "disagree": 0}, "on_each_pair's_order": {"agree": 1, "disagree": 0}, "mean_difference": 0.133, "mean_absolute_difference_as_percent_of_the_mean_size": 8.9, "mean_absolute_difference_in_changes_between_members_as_percent_of_their_mean_size": 1.2}, "PBEsol against r²SCAN+rVV10": {"on_each_member's_sign": {"agree": 2, "disagree": 0}, "on_each_pair's_order": {"agree": 1, "disagree": 0}, "mean_difference": -0.163, "mean_absolute_difference_as_percent_of_the_mean_size": 11.0, "mean_absolute_difference_in_changes_between_members_as_percent_of_their_mean_size": 13.6}, "LDA against r²SCAN+rVV10": {"on_each_member's_sign": {"agree": 2, "disagree": 0}, "on_each_pair's_order": {"agree": 1, "disagree": 0}, "mean_difference": -0.313, "mean_absolute_difference_as_percent_of_the_mean_size": 21.0, "mean_absolute_difference_in_changes_between_members_as_percent_of_their_mean_size": 9.8}, "one-shot HSE06 against r²SCAN+rVV10": {"on_each_member's_sign": {"agree": 2, "disagree": 0}, "on_each_pair's_order": {"agree": 1, "disagree": 0}, "mean_difference": 0.265, "mean_absolute_difference_as_percent_of_the_mean_size": 17.8, "mean_absolute_difference_in_changes_between_members_as_percent_of_their_mean_size": 5.4}}}]}